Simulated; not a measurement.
{"property": "core-level binding energies and their shifts (XPS)", "surface": "hydroxylated wurtzite ZnO(10-10), with 3.0 terminal OH, 3.0 bridging OH and 3.0 H₂O per nm²", "species": "What this step leaves on the surface.", "step": "First ligand exchange, on hydroxylated wurtzite ZnO(10-10), with 3.0 terminal OH, 3.0 bridging OH and 3.0 H₂O per nm²: SiMe₃(NMe₂) binds at O–H and loses NMe₂ as HNMe₂", "equation": "O–H* + SiMe₃(NMe₂) → O–SiMe₃* + HNMe₂", "notation": "A star marks what is bound to the surface. Me is methyl and NMe₂ is dimethylamido.", "molecules": ["SiMe₃(NMe₂), (dimethylamino)trimethylsilane (DMATMS)", "HNMe₂, dimethylamine"], "structure_from": "r²SCAN+rVV10 in our DFT code relaxed it, after a search with a learned potential. In that functional the step's energy is -0.90 eV, where a negative one is downhill. That doesn't show that the step occurs, and the product may have lower forms.", "series": ["Core levels after a step on several surfaces: SiMe₃(NMe₂) binds at X–H and loses NMe₂ as HNMe₂, changing the surface", "Core levels after a step on hydroxylated wurtzite ZnO(10-10), with 3.0 terminal OH, 3.0 bridging OH and 3.0 H₂O per nm²: a precursor of Si binds at O–H and loses NMe₂ as HNMe₂, changing the rest of the precursor"], "slab": "The slab was cut from the bulk crystal, with 4 bilayers, of which the lowest 2 are held. Water was partly split on it, at places that were sought with the learned potential PET-MAD and ranked in r²SCAN+rVV10. Its back has the same ending, which is held too. Here its cell has 80 O, 64 Zn, 40 H, Si and 3 C in all, on 1.34 nm², which makes 0.75 of the added species per nm².", "definition": "A binding energy is the energy that takes one electron out of that atom's core shell, with the other electrons relaxed and the nuclei held, as in the main line of an X-ray photoelectron spectrum (XPS). It counts from the clean face's vacuum level, with the substrate's own lines held where they are on the clean face, as spectra are aligned in practice. A measured spectrum counts from the sample's Fermi level, and so lies several eV lower, so it's the distances between the lines here, the substrate's included, that compare with one. A shift is this line less the other, so that a positive one is a higher binding energy. Its initial-state part is the change in the depth of the shell's Kohn–Sham level without a hole, and its final-state part is the rest, which is negative where the hole is better screened. Satellites, multiplets and vibrations are left out.", "method": "Plane-wave PAW DFT in VASP 6.6.1, in r²SCAN, HSE06 and PBEsol, all on that one structure, with a cutoff of 450 eV, real-space projectors, Gaussian smearing of 0.05 eV, the Γ point, and the Coulomb kernel cut off across the vacuum. The PAW files are O, Zn, H, Si_GW and C. Each energy is the difference of two self-consistent total energies, with and without the hole (ΔSCF). The hole is spherical and has no spin, and the rest of the core is frozen. The runs have no spin. The electron leaves the slab. Our own classical correction turns the thin slab, with a hole in every cell, into a thick solid with one hole. It treats the hole as a charge in a layered dielectric (after Komsa and Pasquarello, Phys. Rev. Lett. 110, 095505, 2013), whose permittivity is the slab's own answer to a field in r²SCAN. With a hole the bands' fillings are held, with few or no empty bands, so VASP's warnings of too few bands and of their order are expected. The energy is minimised until a step gains under 3 meV, or for at most 16 steps (twice, if those still gain over 30), in PBEsol from the ground state's orbitals, and then in each other functional from the last one's. That aims at the state which grows out of the ground state, though where the hole pulls an empty level down, electrons can drift into it. Charges are Bader's, from critic2, and count the hole's own. They're only a rough guide to a shift, since a hole makes its atom's basin swell, and the border between two atoms of one element moves easily. So a species' gain of Bader electrons overstates what the hole draws from the slab, most of all where its atom is bonded to the surface. A bond here is a distance within about 0.4 Å of the sum of two covalent radii. For H that is 0.3 Å, so a line's fragment may be named without an H that bridges to the surface.", "scale": "The calculation gives only differences, so each functional is made to match one measured line of each element, which no shift depends on: Si 2p3/2 at 107.1 eV in SiH4 gas (our estimate from the 107.3 eV that Ozaki et al., 2016 give for Si 2p, which we take for the doublet's centre); C 1s at 290.84 eV in CH4 gas (as given by Wang and Chong, 2025); O 1s at 539.9 eV in H2O gas (as given by Ozaki et al., 2016); Zn 2p3/2 at 1021.8 eV from the Fermi level in zinc (as given by the X-Ray Data Booklet), with HSE06 made to match r²SCAN on ZnMe2 gas instead. ", "known_errors": "Our lab check was on OH, water and small molecules on oxides, half of them on TiO₂. r²SCAN missed 14 measured shifts between two lines of one element in one sample by 0.30 eV on average, or 11% of their mean size (HSE06 by 0.31 eV and PBEsol by 0.29 eV), and by 1.1 at most, and had the right sign in 14 of the 14 of 0.2 eV or more. It missed 4 distances between lines of unlike elements by 0.34 eV on average, or 0.16% (HSE06 by 0.26 eV and PBEsol by 0.53 eV), and by 0.5 at most. That met our own marks. It had no case like this one, with such a species on this sort of substrate, so these values' errors may be larger. The scale of Zn is set in a metallic crystal, and carries over to other materials less well. On such scales r²SCAN's binding energies of gases were off from measurements by -0.1 to +0.1 eV for Sn, -1.2 to -0.3 eV for Ti, -1.1 to -0.3 eV for Cr, +0.3 to +0.4 eV for Fe and +0.2 to +0.9 eV for Co (at most 0.3%), and no other element was tested. A distance between such a line and another element's has that error too, and shifts between like compounds should be surer. On the molecules by which we chose the PAW files, r²SCAN's shifts differed on average from those of all-electron PySCF, whose whole core relaxes, by 0.18 eV for Si (7%; 6 molecules; 0.11 eV in the final-state part alone), 0.05 eV for C (1%; 10 molecules; 0.03 eV in the final-state part alone), 0.03 eV for O (2%; 8 molecules; 0.05 eV in the final-state part alone) and 0.14 eV for Zn (6%; 3 molecules; 0.29 eV in the final-state part alone). In tests on a few insulators and semiconductors, a line moved by 0.03 eV on average and 0.16 at most with the holes twice as far apart, at the same coverage (21 holes, in PBEsol); by 0.03 eV on average and 0.10 at most with a thicker slab (9 holes, in PBEsol); by 0.01 eV on average and 0.08 at most with a finer k-mesh (15 holes, in PBEsol); by 0.03 eV on average and 0.13 at most with a cutoff of 600 eV and exact projectors (9 holes, in r²SCAN). Between our thin slabs of one compound, the distance of the substrate's own lines from each other varies by up to about 0.4 eV (0.7 in SrTiO₃). No shift of a surface species from a free molecule was checked against measurements, and such a one also has the error of the face's vacuum level. The lines are for this coverage, and include the field of the species in the other cells. In three PBEsol tests outside metals, a quarter of the coverage moved a line by 0.14 to 0.37 eV, or 14 to 27% of the species' change to the vacuum level. A line also depends on its structure: bonds 0.02 Å shorter moved one molecule's Hf 4f by 0.22 eV.", "substrate": {"about": "Its own lines are of a hole on one atom near the clean slab's middle, which is only 6 Å under its outermost atoms, moved by their initial-state shifts to the mean of that element's atoms there.", "binding_energy_eV": {"Zn 2p3/2": {"r²SCAN": 1025.69, "HSE06": 1025.85, "PBEsol": 1025.55}, "O 1s": {"r²SCAN": 534.95, "HSE06": 534.95, "PBEsol": 535.05}}, "electronic_permittivity_in_the_slab's_middle_in_r²SCAN": 4.3, "change_of_the_vacuum_level_from_the_clean_face's_in_r²SCAN_eV": 0.09}, "lines": [{"line": "Si 2p3/2", "atom": "Si1", "which_is": "Si in C3H9Si, bonded to 3 C, and to O of the surface", "atoms_like_it_with_itself": 1, "bond_lengths_ang": {"C": [1.87, 1.87, 1.87], "surface O": [1.65]}, "height_over_the_clean_face's_outermost_heavy_atom_ang": 1.6, "binding_energy_eV": {"r²SCAN": 105.04, "HSE06": 105.12, "PBEsol": 104.96}, "shifts": [{"from": "free SiMe3(NMe2)'s Si bonded to N and 3 C", "eV": {"r²SCAN": -0.81, "HSE06": -0.76, "PBEsol": -0.9}, "initial-state_part_in_r²SCAN_eV": 0.02, "final-state_part_in_r²SCAN_eV": -0.83}], "in_r²SCAN": {"bader_charge_without_and_with_the_hole_e": [2.9, 2.3], "species'_gain_of_bader_electrons_with_the_hole": 0.25, "correction_for_the_hole's_images_already_included_eV": 3.1}}, {"line": "C 1s", "atom": "C2", "which_is": "C in C3H9Si, bonded to 3 H and Si", "atoms_like_it_with_itself": 3, "bond_lengths_ang": {"H": [1.09, 1.09, 1.09], "Si": [1.87]}, "height_over_the_clean_face's_outermost_heavy_atom_ang": 2.2, "binding_energy_eV": {"r²SCAN": 288.63, "HSE06": 288.72, "PBEsol": 288.61}, "shifts": [{"from": "free SiMe3(NMe2)'s C bonded to 3 H and Si", "eV": {"r²SCAN": -1.04, "HSE06": -0.98, "PBEsol": -1.13}, "initial-state_part_in_r²SCAN_eV": -0.18, "final-state_part_in_r²SCAN_eV": -0.86}], "in_r²SCAN": {"bader_charge_without_and_with_the_hole_e": [-0.73, -1.38], "species'_gain_of_bader_electrons_with_the_hole": 0.09, "range_of_the_like_atoms'_initial-state_shifts_from_this_one_eV": [-0.01, 0.07], "correction_for_the_hole's_images_already_included_eV": 3.17}}, {"line": "O 1s", "atom": "O3", "which_is": "surface O bonded to Zn, and to Si of the species", "atoms_like_it_with_itself": 1, "bond_lengths_ang": {"Zn": [1.92], "species Si": [1.65]}, "hydrogen_bonds": ["accepted from O, 1.88 Å from the H", "accepted from O, 1.70 Å from the H"], "height_over_the_clean_face's_outermost_heavy_atom_ang": 0.1, "binding_energy_eV": {"r²SCAN": 535.11, "HSE06": 535.09, "PBEsol": 535.17}, "shifts": [{"from": "the substrate's own line", "eV": {"r²SCAN": 0.15, "HSE06": 0.14, "PBEsol": 0.13}, "initial-state_part_in_r²SCAN_eV": -0.66, "final-state_part_in_r²SCAN_eV": 0.81}], "in_r²SCAN": {"bader_charge_without_and_with_the_hole_e": [-1.49, -0.88], "correction_for_the_hole's_images_already_included_eV": 2.9}}], "agreement_of_the_functionals": {"shifts_whose_sign_they_agree_on": 3, "shifts_whose_sign_they_disagree_on": 0, "their_mean_span": "0.11 eV, or 16% of the shifts' mean size"}, "clean_face's_top_atoms'_binding_energies_in_r²SCAN_eV": ["O bonded to H and Zn, 0.0 Å deep: 536.17", "O bonded to 2 H and Zn, 0.0 Å deep: 537.30", "O bonded to H and 3 Zn, 1.6 Å deep: 536.60", "O bonded to 3 Zn, 1.6 Å deep: 534.72", "O bonded to 4 Zn, 2.6 Å deep: 534.95"], "structure": {"about": "In Å, with z along the outward normal. The atoms with lines are numbered, and the rest of the species and the slab's nearest atoms follow.", "cell_ang": [[12.903, 0.0, 0.0], [0.0, 10.392, 0.0], [0.0, 0.0, 28.0]], "atoms": ["Si1 0.00 0.00 0.00", "C2 -0.95 -1.50 0.57", "O3 0.56 -0.28 -1.52", "H -0.30 -2.38 0.59", "H -1.35 -1.37 1.58", "H -1.79 -1.72 -0.09", "C 1.46 0.26 1.14", "H 1.12 0.44 2.17", "H 2.06 1.11 0.84", "H 2.11 -0.62 1.17", "C -1.03 1.56 0.02", "H -1.48 1.73 1.00", "H -1.86 1.52 -0.70", "H -0.41 2.43 -0.22", "H 2.26 -0.34 -1.45", "H 0.27 -1.94 -2.37", "Zn 0.22 0.71 -3.13", "H 0.26 3.27 -2.39", "H -3.20 -1.27 -2.02", "O -3.36 -0.36 -1.61", "H -0.06 5.00 -0.83", "O 3.24 -0.36 -1.63", "O 0.21 -2.47 -3.20", "Zn -3.05 0.84 -3.21", "O 0.52 4.84 -1.57", "O 1.80 0.17 -4.19", "O -3.03 2.74 -3.18", "H -3.13 3.94 -1.99", "H 3.37 -1.26 -2.05", "O 0.21 2.72 -3.22", "H -4.34 -0.35 -1.43", "O -1.41 0.17 -4.10", "Zn 1.89 -1.79 -4.16", "O -3.04 -2.45 -3.18", "Zn 3.42 0.85 -3.24"]}, "run_times": ["the ground state of a slab in VASP, in PBEsol and then r²SCAN and then HSE06, with its answer to a field (188 atoms): 4,674 s on 16 vCPUs (Intel Xeon).", "a core hole of a slab in VASP, in PBEsol and then r²SCAN and then HSE06, 3 runs (188 atoms): 3,221 to 4,807 s each on 16 vCPUs (AMD EPYC, Intel Xeon)."]}